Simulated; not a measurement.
{"formula": "CaMgZn10", "space_group": "Pmmm", "property": "orbital make-up of the electronic states", "method": {"name": "r²SCAN, with Löwdin's projections of the states", "program": "our DFT code", "known_error": "In our tests on 61 crystals, our DFT code and VASP agreed within 0.05 eV on a centre and 1 point on a share nine times in ten, but another choice of orbitals often changes a share by 10 to 60% of itself, and typically moves a centre by 0.1 eV, or by 0.3 for an early metal's d and 0.7 for a metal's p."}, "notes": ["Our DFT code projects the states on free atoms' orbitals, made orthogonal by Löwdin's method, and our own script averages over energy, so counts and shares are approximate.", "A shell's centre is the mean energy of the middle 80% of its filled states, over all its element's atoms, and its marks are the means around their 10% and 90% points. Its count includes its share of the bonds, so a formally empty shell has one too.", "In our tests against measurement (in arXiv:1505.05245 and arXiv:2007.11150), r²SCAN put the d states of Zn and Cd 1.6 to 3.2 eV too high.", "Energies are from the Fermi level, and states are counted down to −17 eV. A shell may have gaps between its marks, so its centre is a mean and needn't be a level. Weight in a distant band can pull a mark far out, and the centre too.", "Densities of states are of both spins, and are converged to about 5%, except beside narrow peaks and in dips. Those at the Fermi level are averaged over about 0.1 eV, so beside a steep edge they take in its tail.", "The empty d shell of Ca is projected on for the shares, and not for the counts.", "The d shell of Ca is wide enough to take in part of the neighbours' states, so its weight at the Fermi level can be too high."], "caution": "Some of these results are doubtful; see the notes after them.", "structure": {"cell": {"a": 4.197, "b": 5.182, "c": 9.089}, "sites": [["Ca", "1a", 0, 0, 0], ["Mg", "1g", 0, 0.5, 0.5], ["Zn", "1d", 0.5, 0, 0.5], ["Zn", "1f", 0.5, 0.5, 0], ["Zn", "2q", 0, 0, 0.3437], ["Zn", "2r", 0, 0.5, 0.1817], ["Zn", "4v", 0.5, 0.247, 0.2477]], "relaxed_in": "r²SCAN", "starting_structure": "a calculated one from the Alexandria database"}, "values": {"filled_shells": {"Zn 3d": {"electrons_per_atom": 10.0, "centre_eV": -7.85, "lower_mark_eV": -8.5, "upper_mark_eV": -7.3}}, "states_at_the_fermi_level_per_eV_per_atom": 0.28, "mean_states_per_eV_per_atom_in_ranges_from_the_fermi_level": {"−1.5 to 0 eV": 0.3, "−0.3 to 0 eV": 0.31, "0 to 0.3 eV": 0.26, "0 to 1.5 eV": 0.25}, "shares_at_the_fermi_level_percent": {"Ca 3d": 20, "Zn 3d": 2, "the rest": 78}, "states_at_the_fermi_level_per_eV_per_atom_of_its_element": {"Ca 3d": 0.66, "Zn 3d": 0.007}}, "ground_state": {"method": "r²SCAN", "program": "our DFT code", "energy_above_hull_meV_per_atom": 62, "magnetic_order": "none"}, "notes_on_the_results": {"notes": ["Within 1.5 eV of the Fermi level the density of states, per eV and atom and averaged over about 0.1 eV, is highest (0.36) at −1.45 eV. Within 1.5 eV of the Fermi level it is lowest (0.21) at +0.90 eV.", "The rest of the states lies in shells that aren't named, such as most elements' outer s, or in no orbital, as between the atoms. At the Fermi level it is so large that the named shells are a poor description. Most metals' empty p shells aren't projected on, so their neighbours' counts and shares take in part of that weight."]}, "run_times": {"this_property": ["Our DFT code, r²SCAN single point with density of states, 2 runs (12 atoms, 252 k-points, 1,664-point k-mesh for the density of states): 25 to 31 s each on 16 vCPUs (AMD EPYC).", "Of these, the runs added for the analysis of the shells (methods run: r²SCAN) used 6.7 vCPU-minutes.", "Of these, the runs added for the analysis of the Fermi level (methods run: r²SCAN) used 8.3 vCPU-minutes.", "A calculation may also rest on runs that weren't added for it."]}}